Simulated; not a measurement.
{"formula": "Fe2Co3Ge", "space_group": "P-3m1", "property": "phonon spectrum", "method": {"name": "harmonic phonons by finite displacements in r²SCAN", "program": "The DFT code for the forces and phonopy 4.13 for the interpolation, with our own scripts for the force constants and sums", "known_error": "In our tests on crystals that r²SCAN makes magnetic metals, the highest optical frequency at Γ, without any longitudinal shift, was typically 4% from the measured one and at worst 19% (12 crystals), but it gave a stable ferromagnet (hcp Co) a large imaginary mode in two programs."}, "notes": ["The force constants are from frozen waves at 13 distinct wavevectors, on a superlattice that is at least 16 Å across.", "The electrons are smeared by 0.15 eV, which weakens any anomaly that comes from the Fermi surface.", "The sums over the modes are given whether or not the crystal survives to each temperature, and leave out anharmonicity, thermal expansion, the electrons' part and the spins' part.", "The k-points can move a metal's low modes far: in our tests a denser mesh raised one by half in one metal, and made a large imaginary one real in another.", "An instability that the Fermi surface causes between the calculated wavevectors could be missed, as could a weak one to a uniform strain.", "The Debye temperature is that of a Debye spectrum with the same mean frequency, and can lie far from the usual one, which rests on the sound waves.", "The dispersion's lines are in the reciprocal axes of the conventional cell, and run from Γ up to the wave that doubles the primitive cell. A point with * is interpolated, which is least sure for the lowest branches, and can make a real mode imaginary.", "The remaining notes are on the crystal's structure and ground state.", "r²SCAN puts the magnetic metals Cr, Fe and Co too low in energy beside many of their compounds, so one that has been made can seem unstable, most of all where that element is among its competing phases.", "r²SCAN can give a metal moments that are too large, or that the real one lacks, and can choose the wrong order."], "structure": {"cell": {"a": 4.026, "c": 4.959}, "sites": [["Fe", "2d", "1/3", "2/3", 0.1686], ["Co", "1a", 0, 0, 0], ["Co", "2d", "1/3", "2/3", 0.673], ["Ge", "1b", 0, 0, 0.5]], "relaxed_in": "r²SCAN", "starting_structure": "a calculated one from the Alexandria database"}, "values": {"has_imaginary_modes": false, "highest_frequency_cm-1": 311, "optical_frequencies_at_gamma_cm-1": [183, 183, 185, 199, 199, 207, 256, 260, 260, 264, 264, 266, 268, 269, 269], "frequencies_at_zone_boundary_cm-1": {"A": [106, 106, 110, 110, 187, 190, 225, 229, 229, 250, 251, 251, 267, 267, 267, 268, 268, 278], "M": [134, 141, 147, 162, 164, 179, 182, 203, 227, 230, 243, 243, 249, 251, 279, 285, 298, 299], "L": [143, 166, 172, 180, 184, 202, 204, 204, 214, 217, 234, 238, 263, 264, 278, 280, 284, 290]}, "dispersion_cm-1": {"(ζ, 0, 0)": {"ζ = 0": [0, 0, 0, 183, 183, 185, 199, 199, 207, 256, 260, 260, 264, 264, 266, 268, 269, 269], "ζ = 1/8*": [39, 44, 76, 174, 175, 182, 202, 206, 207, 245, 248, 257, 262, 270, 271, 275, 279, 280], "ζ = 1/4": [76, 87, 145, 165, 166, 178, 191, 207, 219, 222, 228, 258, 260, 274, 275, 285, 290, 295], "ζ = 3/8*": [110, 126, 155, 161, 170, 182, 201, 202, 208, 211, 235, 253, 254, 266, 277, 290, 296, 297], "ζ = 1/2": [134, 141, 147, 162, 164, 179, 182, 203, 227, 230, 243, 243, 249, 251, 279, 285, 298, 299]}, "(ζ, ζ, 0)": {"ζ = 0": [0, 0, 0, 183, 183, 185, 199, 199, 207, 256, 260, 260, 264, 264, 266, 268, 269, 269], "ζ = 1/6*": [78, 107, 161, 161, 174, 179, 186, 208, 213, 214, 224, 250, 267, 278, 282, 283, 287, 294], "ζ = 1/4": [111, 143, 152, 158, 177, 184, 197, 201, 216, 217, 229, 236, 261, 274, 284, 285, 290, 290], "ζ = 1/3*": [131, 140, 140, 170, 170, 181, 204, 204, 222, 222, 227, 227, 269, 269, 282, 286, 286, 288], "ζ = 1/2": [134, 141, 147, 162, 164, 179, 182, 203, 227, 230, 243, 243, 249, 251, 279, 285, 298, 299]}, "(0, 0, ζ)": {"ζ = 0": [0, 0, 0, 183, 183, 185, 199, 199, 207, 256, 260, 260, 264, 264, 266, 268, 269, 269], "ζ = 1/8*": [28, 28, 55, 172, 172, 187, 207, 207, 212, 259, 259, 260, 264, 264, 265, 269, 269, 270], "ζ = 1/4": [56, 56, 106, 153, 153, 196, 218, 218, 224, 248, 257, 257, 265, 265, 267, 268, 268, 280], "ζ = 3/8*": [82, 82, 132, 132, 152, 205, 226, 226, 226, 246, 253, 253, 262, 266, 266, 268, 268, 285], "ζ = 1/2": [106, 106, 110, 110, 187, 190, 225, 229, 229, 250, 251, 251, 267, 267, 267, 268, 268, 278]}}, "density_of_states": {"bin_width_cm-1": 20, "percent_of_modes": [0, 0, 0, 1, 1, 2, 4, 7, 10, 11, 13, 11, 11, 13, 14, 1]}, "mean_frequency_cm-1": 218, "mean_frequency_by_element_cm-1": {"Fe": 230, "Co": 219, "Ge": 189}, "debye_temperature_of_the_mean_frequency_K": 418, "widest_gap_cm-1": 0, "zero_point_energy_meV_per_atom": 40.5, "vibrational_free_energy_meV_per_atom": {"50 K": 40, "100 K": 39, "200 K": 27, "298 K": 5, "600 K": -105, "1000 K": -309}, "vibrational_entropy_J_per_K_mol_atoms": {"50 K": 0.9, "100 K": 5.8, "200 K": 17.2, "298 K": 25.9, "600 K": 42.4, "1000 K": 55.0}, "isochoric_heat_capacity_J_per_K_mol_atoms": {"50 K": 3.0, "100 K": 11.9, "200 K": 20.3, "298 K": 22.7, "600 K": 24.4, "1000 K": 24.7}, "isochoric_specific_heat_at_298_K_J_per_g_K": 0.377, "mean_on_site_force_constant_N_per_m": {"Fe": 184, "Co": 176, "Ge": 166}, "rms_displacement_along_one_axis_at_298_K_Å": {"Fe": 0.061, "Co": 0.062, "Ge": 0.064}, "rms_displacement_along_one_axis_at_0_K_Å": {"Fe": 0.038, "Co": 0.038, "Ge": 0.037}, "rms_displacement_by_axis_at_298_K_Å": {"Fe": {"c": 0.061, "perpendicular to c": 0.06}, "Co": {"c": 0.062, "perpendicular to c": 0.061}, "Ge": {"c": 0.064, "perpendicular to c": 0.063}}}, "ground_state": {"method": "r²SCAN", "program": "dft", "energy_above_hull_meV_per_atom": 5, "magnetic_order": "ferromagnetic"}, "notes_on_the_results": {"notes": ["The zone's boundary is listed only where a wave doubles the cell. The softest mode there has 54% of its kinetic energy on Co and 46% on Fe, and moves the atoms mostly perpendicular to c. Co moves furthest.", "The spectrum has no gap wider than 6 cm⁻¹.", "The forces are those of its calculated ferromagnetic order at 0 K."]}, "run_times": {"this_property": ["r²SCAN single point (6 atoms, 1,152 k-points, spin-polarised): 42 s on 4 vCPUs (Intel Xeon).", "r²SCAN single point, 77 runs (spin-polarised): from 34 s (6 atoms, 1,152 k-points) to 12 min (24 atoms, 288 k-points) on 16 vCPUs, summing to 4.2 h.", "phonopy, phonon spectrum and thermal properties from given force constants (6 atoms): 2 s on 4 vCPUs (AMD EPYC).", "phonopy, phonon density of states from given force constants (6 atoms): 2 s on 4 vCPUs (AMD EPYC).", "phonopy, phonon dispersion from given force constants (6 atoms): 1 s on 4 vCPUs (AMD EPYC).", "Together these used 68 vCPU-hours."]}}